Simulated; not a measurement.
{"material": "monolayer phosphorene on VTe₂", "family": "contacts to monolayer semiconductors", "design": {"channel": "phosphorene", "contact": "VTe2", "face": null}, "system": "monolayer phosphorene on VTe₂", "channel": "phosphorene", "contact": "VTe₂", "contact_structure": "1T", "contact_face": "(0001)", "method": "One unstrained sheet on a slab of the contact, relaxed in r²SCAN+rVV10 by our DFT code, with 0.1 eV of Gaussian smearing, from a structure that the learned potential PET-MAD had chosen and relaxed. The free sheet's HSE06 band edges, with spin–orbit shifts from r²SCAN in VASP, are placed by the electrostatic potential at the sheet's innermost atoms. The values are the cells' weighted mean.", "check_against_measurements": {"summary": "Against published spectra of 18 monolayers on clean conductors (such as those of Bruix et al.), hole barriers were 0.20 eV off (root mean square, and 0.64 at worst), and the change from one channel to another 0.13 eV off, while three monolayer transistors' electron barriers (Xing et al. and Liu et al.) were 0.16 to 0.63 eV under the calculated ones. The change from one contact to another is much less sure: in those spectra it was 0.23 eV off, no better than predicting no change (0.20), and in devices, mostly of thicker flakes that were calculated as one sheet, it was 0.34 eV off against 0.42, a gain that rests on one laboratory's series, with only 5 of 14 large calculated changes measured at half their size or more. One more measured contact gave no result, as its relaxation didn't settle. A later comparison, with one spectrum each of MoSSe, WSSe, PtTe₂, phosphorene, arsenene and PbI₂ (such as that of Sakano et al.), was worse: their hole barriers were 0.38 eV off (0.73 for phosphorene), and a change of channel 0.41 eV, against 0.73 for predicting none. Beyond those, only the dichalcogenides of Mo and W, PtSe₂, InSe and GaSe were compared. The other properties, the metallic compounds and most of the other contacts weren't.", "properties": {"electron barrier": {"bar": "missed, with an error of 0.23 eV in a change of contact in spectra, against 0.20 for predicting no change, though it met the bar in devices and, over all the spectra, for a change of channel", "least_change_taken_as_resolved": "0.45 eV"}, "hole barrier": {"bar": "missed, with an error of 0.23 eV in a change of contact in spectra, against 0.20 for predicting no change, though it met the bar in devices and, over all the spectra, for a change of channel", "least_change_taken_as_resolved": "0.45 eV"}}, "failed": {"a barrier's change between two contacts, against spectra": "an error in a change of 0.23 eV, against a bar of 0.40 and 0.20 for predicting no change, though it beat that against devices"}}, "limits": "This is an ideal, clean and static contact to an undoped sheet, unlike a metal that is evaporated straight onto one. The free sheet's edges are moved rigidly, which leaves out the contact's screening of the gap and the mixing of their states. Barriers read from transistors can be far lower. Only pure Fe, Co and Ni have spin, and no charge density wave is looked for, though a contact's free top layer can relax into one. The sheet can shift one thin slab's work function by up to about 0.3 eV.", "definitions": "The electron barrier is the sheet's conduction edge less the Fermi level, and the hole barrier the Fermi level less its valence edge. The spacing is between the two facing planes of atoms. The work of separation parts the two without letting either relax.", "free_sheet": {"structure": "black phosphorus", "lattice_A": [3.287, 4.587], "ionisation_energy_eV": 5.432, "electron_affinity_eV": 3.915}, "values": {"electron_barrier_eV": 0.938, "hole_barrier_eV": 0.579, "work_function_of_slab_underside_eV": 4.793, "vacuum_level_change_on_adding_sheet_eV": 0.1, "rigid_work_of_separation_J_per_m2": 0.313, "spacing_between_outer_planes_A": 3.57}, "cells": [{"contact_thickness": "2 layers", "contact_strains": [0.0282, -0.0439], "area_A2": 120.59, "weight": 0.487, "values": {"electron_barrier_eV": 0.927, "hole_barrier_eV": 0.59, "work_function_of_slab_underside_eV": 4.754, "vacuum_level_change_on_adding_sheet_eV": 0.129, "rigid_work_of_separation_J_per_m2": 0.315, "spacing_between_outer_planes_A": 3.569}, "largest_force_eV_per_A": 0.027, "structure_from_learned_potential": {"cell_A": [[0.0, 9.173, 0.0], [-13.147, 0.0, 0.0], [0.0, 0.0, 30.277]], "symbols": ["P", "P", "P", "P", "P", "P", "P", "P", "P", "P", "P", "P", "P", "P", "P", "P", "P", "P", "P", "P", "P", "P", "P", "P", "P", "P", "P", "P", "P", "P", "P", "P", "Te", "Te", "Te", "Te", "Te", "Te", "Te", "Te", "Te", "Te", "Te", "V", "V", "V", "V", "V", "V", "V", "V", "V", "V", "V", "Te", "Te", "Te", "Te", "Te", "Te", "Te", "Te", "Te", "Te", "Te", "Te", "Te", "Te", "Te", "Te", "Te", "Te", "Te", "Te", "Te", "Te", "V", "V", "V", "V", "V", "V", "V", "V", "V", "V", "V", "Te", "Te", "Te", "Te", "Te", "Te", "Te", "Te", "Te", "Te", "Te"], "positions_A": [[-21.908, 7.87, 23.211], [-20.266, 9.333, 23.24], [-20.252, 10.135, 21.148], [-21.89, 11.614, 21.1], [-21.905, 12.463, 23.173], [-20.262, 13.92, 23.187], [-20.238, 14.773, 21.119], [-21.89, 16.226, 21.124], [-18.618, 7.873, 23.277], [-16.966, 9.33, 23.277], [-16.974, 10.133, 21.188], [-18.609, 11.601, 21.14], [-18.616, 12.467, 23.206], [-16.97, 13.926, 23.199], [-16.97, 14.781, 21.13], [-18.605, 16.25, 21.184], [-15.316, 7.873, 23.249], [-13.674, 9.335, 23.215], [-13.696, 10.16, 21.134], [-15.344, 11.615, 21.147], [-15.322, 12.474, 23.212], [-13.677, 13.931, 23.169], [-13.694, 14.771, 21.092], [-15.329, 16.25, 21.153], [-12.034, 7.872, 23.181], [-10.399, 9.336, 23.176], [-10.399, 10.16, 21.092], [-12.049, 11.626, 21.107], [-12.039, 12.468, 23.181], [-10.397, 13.926, 23.163], [-10.391, 14.762, 21.087], [-12.04, 16.229, 21.092], [-2.362, 6.531, 17.472], [-1.158, 3.201, 17.482], [0.037, -0.143, 17.476], [-5.956, 7.371, 17.476], [-4.754, 4.038, 17.489], [-3.549, 0.7, 17.474], [-9.537, 8.206, 17.476], [-8.345, 4.87, 17.482], [-7.142, 1.538, 17.475], [-11.922, 5.699, 17.472], [-10.725, 2.366, 17.474], [-4.367, 5.998, 15.762], [-3.16, 2.679, 15.766], [-1.958, 8.504, 15.76], [-7.954, 6.837, 15.759], [-6.746, 3.512, 15.765], [-5.552, 0.167, 15.764], [-11.526, 7.671, 15.752], [-10.331, 4.334, 15.755], [-9.142, 0.997, 15.756], [-0.771, 5.161, 15.755], [-12.727, 1.831, 15.759], [-2.771, 4.639, 14.043], [-1.575, 1.304, 14.046], [-0.378, 7.137, 14.041], [-6.356, 5.474, 14.043], [-5.157, 2.139, 14.052], [-3.963, 7.973, 14.051], [-9.939, 6.305, 14.037], [-8.74, 2.971, 14.044], [-7.546, 8.808, 14.046], [-12.328, 3.801, 14.04], [-11.133, 0.47, 14.039], [-2.39, 6.671, 10.445], [-1.195, 3.336, 10.445], [0.0, 0.0, 10.445], [-5.976, 7.505, 10.445], [-4.781, 4.17, 10.445], [-3.585, 0.834, 10.445], [-9.561, 8.339, 10.445], [-8.366, 5.004, 10.445], [-7.171, 1.668, 10.445], [-11.951, 5.837, 10.445], [-10.756, 2.502, 10.445], [-4.382, 6.115, 8.725], [-3.187, 2.78, 8.725], [-1.992, 8.617, 8.725], [-7.968, 6.949, 8.725], [-6.772, 3.614, 8.725], [-5.577, 0.278, 8.725], [-11.553, 7.783, 8.725], [-10.358, 4.448, 8.725], [-9.163, 1.112, 8.725], [-0.797, 5.282, 8.725], [-12.748, 1.946, 8.725], [-2.789, 4.726, 7.0], [-1.594, 1.39, 7.0], [-0.398, 7.227, 7.0], [-6.374, 5.559, 7.0], [-5.179, 2.224, 7.0], [-3.984, 8.061, 7.0], [-9.96, 6.393, 7.0], [-8.764, 3.058, 7.0], [-7.569, 8.895, 7.0], [-12.35, 3.892, 7.0], [-11.155, 0.556, 7.0]]}, "structure_after_dft": {"cell_A": [[0.0, 9.173, 0.0], [-13.147, 0.0, 0.0], [0.0, 0.0, 30.277]], "symbols": ["P", "P", "P", "P", "P", "P", "P", "P", "P", "P", "P", "P", "P", "P", "P", "P", "P", "P", "P", "P", "P", "P", "P", "P", "P", "P", "P", "P", "P", "P", "P", "P", "Te", "Te", "Te", "Te", "Te", "Te", "Te", "Te", "Te", "Te", "Te", "V", "V", "V", "V", "V", "V", "V", "V", "V", "V", "V", "Te", "Te", "Te", "Te", "Te", "Te", "Te", "Te", "Te", "Te", "Te", "Te", "Te", "Te", "Te", "Te", "Te", "Te", "Te", "Te", "Te", "Te", "V", "V", "V", "V", "V", "V", "V", "V", "V", "V", "V", "Te", "Te", "Te", "Te", "Te", "Te", "Te", "Te", "Te", "Te", "Te"], "positions_A": [[-21.916, 7.905, 23.124], [-20.276, 9.379, 23.138], [-20.266, 10.159, 21.022], [-21.902, 11.652, 20.974], [-21.912, 12.484, 23.069], [-20.27, 13.955, 23.1], [-20.242, 14.798, 21.014], [-21.892, 16.266, 21.023], [-18.633, 7.904, 23.17], [-16.982, 9.372, 23.19], [-16.986, 10.166, 21.086], [-18.624, 11.641, 21.021], [-18.627, 12.488, 23.108], [-16.986, 13.962, 23.121], [-16.976, 14.806, 21.035], [-18.61, 16.289, 21.059], [-15.328, 7.906, 23.164], [-13.684, 9.378, 23.122], [-13.713, 10.197, 21.022], [-15.366, 11.663, 21.045], [-15.334, 12.501, 23.129], [-13.687, 13.97, 23.093], [-13.705, 14.797, 20.999], [-15.339, 16.291, 21.058], [-12.046, 7.904, 23.091], [-10.409, 9.379, 23.094], [-10.415, 10.184, 20.99], [-12.063, 11.67, 20.998], [-12.048, 12.494, 23.09], [-10.401, 13.96, 23.08], [-10.392, 14.789, 20.989], [-12.047, 16.266, 20.988], [-2.264, 6.478, 17.505], [-1.105, 3.177, 17.531], [0.116, -0.24, 17.436], [-5.958, 7.375, 17.301], [-4.645, 4.069, 17.553], [-3.358, 0.697, 17.47], [-9.599, 8.027, 17.517], [-8.307, 4.682, 17.445], [-7.121, 1.468, 17.248], [-11.902, 5.552, 17.493], [-10.731, 2.241, 17.466], [-4.19, 6.064, 15.754], [-3.04, 2.837, 15.754], [-1.77, 8.318, 15.716], [-8.179, 6.627, 15.757], [-6.419, 3.583, 15.727], [-5.2, 0.294, 15.757], [-11.563, 7.392, 15.689], [-10.427, 4.148, 15.687], [-9.391, 0.73, 15.713], [-0.717, 5.098, 15.702], [-12.816, 1.852, 15.722], [-2.71, 4.655, 13.955], [-1.576, 1.26, 14.041], [-0.331, 7.033, 13.911], [-6.315, 5.525, 14.045], [-5.026, 2.182, 13.973], [-3.869, 7.97, 13.994], [-9.948, 6.146, 13.933], [-8.641, 2.832, 14.193], [-7.474, 8.744, 14.243], [-12.326, 3.706, 13.934], [-11.212, 0.338, 13.989], [-2.39, 6.671, 10.58], [-1.195, 3.336, 10.58], [0.0, 0.0, 10.58], [-5.976, 7.505, 10.58], [-4.781, 4.17, 10.58], [-3.585, 0.834, 10.58], [-9.561, 8.339, 10.58], [-8.366, 5.004, 10.58], [-7.171, 1.668, 10.58], [-11.951, 5.837, 10.58], [-10.756, 2.502, 10.58], [-4.382, 6.115, 8.869], [-3.187, 2.78, 8.869], [-1.992, 8.617, 8.869], [-7.968, 6.949, 8.869], [-6.772, 3.614, 8.869], [-5.577, 0.278, 8.869], [-11.553, 7.783, 8.869], [-10.358, 4.448, 8.869], [-9.163, 1.112, 8.869], [-0.797, 5.282, 8.869], [-12.748, 1.946, 8.869], [-2.789, 4.726, 7.139], [-1.594, 1.39, 7.139], [-0.398, 7.227, 7.139], [-6.374, 5.559, 7.139], [-5.179, 2.224, 7.139], [-3.984, 8.061, 7.139], [-9.96, 6.393, 7.139], [-8.764, 3.058, 7.139], [-7.569, 8.895, 7.139], [-12.35, 3.892, 7.139], [-11.155, 0.556, 7.139]]}}, {"contact_thickness": "2 layers", "contact_strains": [0.0428, -0.0279], "area_A2": 135.67, "weight": 0.513, "values": {"electron_barrier_eV": 0.948, "hole_barrier_eV": 0.569, "work_function_of_slab_underside_eV": 4.83, "vacuum_level_change_on_adding_sheet_eV": 0.073, "rigid_work_of_separation_J_per_m2": 0.31, "spacing_between_outer_planes_A": 3.572}, "largest_force_eV_per_A": 0.014, "structure_from_learned_potential": {"cell_A": [[-9.86, 0.0, 0.0], [-3.287, -13.76, 0.0], [0.0, 0.0, 29.963]], "symbols": ["P", "P", "P", "P", "P", "P", "P", "P", "P", "P", "P", "P", "P", "P", "P", "P", "P", "P", "P", "P", "P", "P", "P", "P", "P", "P", "P", "P", "P", "P", "P", "P", "P", "P", "P", "P", "Te", "Te", "Te", "Te", "Te", "Te", "Te", "Te", "Te", "Te", "Te", "Te", "V", "V", "V", "V", "V", "V", "V", "V", "V", "V", "V", "V", "Te", "Te", "Te", "Te", "Te", "Te", "Te", "Te", "Te", "Te", "Te", "Te", "Te", "Te", "Te", "Te", "Te", "Te", "Te", "Te", "Te", "Te", "Te", "Te", "V", "V", "V", "V", "V", "V", "V", "V", "V", "V", "V", "V", "Te", "Te", "Te", "Te", "Te", "Te", "Te", "Te", "Te", "Te", "Te", "Te"], "positions_A": [[-17.029, -12.479, 22.901], [-15.39, -11.016, 22.918], [-15.38, -10.185, 20.839], [-17.03, -8.724, 20.838], [-17.025, -7.896, 22.92], [-15.388, -6.429, 22.897], [-15.382, -5.593, 20.818], [-17.036, -4.141, 20.826], [-13.748, -12.478, 22.951], [-12.097, -11.024, 22.963], [-12.098, -10.211, 20.878], [-13.729, -8.73, 20.848], [-13.745, -7.887, 22.922], [-12.098, -6.434, 22.919], [-12.102, -5.586, 20.848], [-13.741, -4.115, 20.86], [-13.746, -3.295, 22.942], [-12.102, -1.835, 22.924], [-12.091, -1.012, 20.838], [-13.74, 0.451, 20.818], [-10.451, -12.484, 22.942], [-8.811, -11.02, 22.904], [-8.813, -10.196, 20.821], [-10.463, -8.734, 20.836], [-10.457, -7.896, 22.916], [-8.812, -6.44, 22.936], [-8.821, -5.61, 20.86], [-10.452, -4.131, 20.879], [-10.457, -3.295, 22.954], [-8.809, -1.842, 22.915], [-8.82, -1.009, 20.837], [-10.457, 0.467, 20.864], [-7.167, -3.302, 22.903], [-5.53, -1.837, 22.908], [-5.53, -1.009, 20.826], [-7.177, 0.455, 20.857], [-7.182, -2.17, 17.211], [-3.627, -1.027, 17.208], [-0.057, 0.119, 17.204], [-7.999, -5.607, 17.205], [-4.442, -4.466, 17.204], [-0.885, -3.314, 17.204], [-8.822, -9.046, 17.205], [-5.266, -7.906, 17.214], [-1.7, -6.764, 17.208], [-9.639, -12.485, 17.209], [-6.09, -11.349, 17.207], [-2.528, -10.193, 17.2], [-6.534, -4.092, 15.513], [-2.971, -2.95, 15.514], [-9.265, -1.808, 15.512], [-7.348, -7.535, 15.515], [-3.793, -6.398, 15.518], [-10.098, -5.246, 15.518], [-8.176, -10.978, 15.511], [-4.626, -9.834, 15.515], [-10.91, -8.679, 15.509], [-5.717, -0.659, 15.515], [-5.44, -13.27, 15.516], [-11.728, -12.122, 15.519], [-5.063, -2.582, 13.822], [-1.502, -1.436, 13.824], [-7.802, -0.288, 13.823], [-5.883, -6.022, 13.824], [-2.326, -4.878, 13.826], [-8.624, -3.731, 13.822], [-6.707, -9.461, 13.821], [-3.147, -8.318, 13.824], [-9.443, -7.167, 13.822], [-7.529, -12.904, 13.823], [-3.967, -11.757, 13.827], [-10.267, -10.609, 13.822], [-7.121, -2.293, 10.395], [-3.56, -1.147, 10.395], [0.0, 0.0, 10.395], [-7.943, -5.733, 10.395], [-4.382, -4.586, 10.395], [-0.822, -3.44, 10.395], [-8.764, -9.173, 10.395], [-5.204, -8.026, 10.395], [-1.643, -6.88, 10.395], [-9.586, -12.613, 10.395], [-6.026, -11.466, 10.395], [-2.465, -10.32, 10.395], [-6.482, -4.204, 8.702], [-2.922, -3.058, 8.702], [-9.221, -1.911, 8.702], [-7.304, -7.644, 8.702], [-3.743, -6.498, 8.702], [-10.042, -5.351, 8.702], [-8.125, -11.084, 8.702], [-4.565, -9.938, 8.702], [-10.864, -8.791, 8.702], [-5.66, -0.764, 8.702], [-5.386, -13.377, 8.702], [-11.686, -12.231, 8.702], [-5.021, -2.676, 7.0], [-1.461, -1.529, 7.0], [-7.76, -0.382, 7.0], [-5.843, -6.115, 7.0], [-2.282, -4.969, 7.0], [-8.582, -3.822, 7.0], [-6.665, -9.555, 7.0], [-3.104, -8.409, 7.0], [-9.403, -7.262, 7.0], [-7.486, -12.995, 7.0], [-3.926, -11.849, 7.0], [-10.225, -10.702, 7.0]]}, "structure_after_dft": {"cell_A": [[-9.86, 0.0, 0.0], [-3.287, -13.76, 0.0], [0.0, 0.0, 29.963]], "symbols": ["P", "P", "P", "P", "P", "P", "P", "P", "P", "P", "P", "P", "P", "P", "P", "P", "P", "P", "P", "P", "P", "P", "P", "P", "P", "P", "P", "P", "P", "P", "P", "P", "P", "P", "P", "P", "Te", "Te", "Te", "Te", "Te", "Te", "Te", "Te", "Te", "Te", "Te", "Te", "V", "V", "V", "V", "V", "V", "V", "V", "V", "V", "V", "V", "Te", "Te", "Te", "Te", "Te", "Te", "Te", "Te", "Te", "Te", "Te", "Te", "Te", "Te", "Te", "Te", "Te", "Te", "Te", "Te", "Te", "Te", "Te", "Te", "V", "V", "V", "V", "V", "V", "V", "V", "V", "V", "V", "V", "Te", "Te", "Te", "Te", "Te", "Te", "Te", "Te", "Te", "Te", "Te", "Te"], "positions_A": [[-17.02, -12.477, 22.856], [-15.382, -11.003, 22.883], [-15.364, -10.189, 20.781], [-17.015, -8.719, 20.752], [-17.013, -7.901, 22.85], [-15.377, -6.424, 22.845], [-15.372, -5.591, 20.751], [-17.032, -4.128, 20.755], [-13.738, -12.474, 22.911], [-12.086, -11.008, 22.92], [-12.083, -10.212, 20.815], [-13.714, -8.721, 20.772], [-13.733, -7.893, 22.863], [-12.087, -6.428, 22.884], [-12.096, -5.586, 20.799], [-13.73, -4.102, 20.796], [-13.743, -3.29, 22.89], [-12.098, -1.818, 22.871], [-12.082, -1.003, 20.768], [-13.735, 0.472, 20.752], [-10.442, -12.48, 22.889], [-8.802, -11.007, 22.861], [-8.804, -10.2, 20.757], [-10.452, -8.722, 20.765], [-10.444, -7.9, 22.864], [-8.797, -6.431, 22.889], [-8.817, -5.611, 20.799], [-10.446, -4.123, 20.814], [-10.455, -3.289, 22.9], [-8.806, -1.825, 22.867], [-8.822, -1.004, 20.771], [-10.453, 0.49, 20.805], [-7.164, -3.296, 22.849], [-5.527, -1.82, 22.853], [-5.525, -1.005, 20.753], [-7.175, 0.468, 20.784], [-7.196, -2.121, 17.22], [-3.645, -0.981, 17.205], [-0.068, 0.166, 17.19], [-8.008, -5.56, 17.198], [-4.463, -4.42, 17.191], [-0.9, -3.267, 17.204], [-8.834, -8.999, 17.197], [-5.286, -7.861, 17.221], [-1.713, -6.724, 17.216], [-9.65, -12.436, 17.214], [-6.114, -11.302, 17.217], [-2.545, -10.146, 17.191], [-6.553, -4.05, 15.494], [-2.979, -2.913, 15.498], [-9.266, -1.779, 15.498], [-7.348, -7.498, 15.495], [-3.803, -6.375, 15.508], [-10.112, -5.222, 15.508], [-8.19, -10.941, 15.493], [-4.654, -9.803, 15.503], [-10.913, -8.651, 15.494], [-5.736, -0.62, 15.5], [-5.458, -13.234, 15.505], [-11.724, -12.085, 15.503], [-5.068, -2.56, 13.818], [-1.504, -1.416, 13.822], [-7.807, -0.269, 13.813], [-5.883, -5.999, 13.818], [-2.332, -4.864, 13.825], [-8.634, -3.716, 13.815], [-6.713, -9.444, 13.81], [-3.155, -8.306, 13.823], [-9.446, -7.148, 13.816], [-7.536, -12.886, 13.816], [-3.972, -11.739, 13.827], [-10.269, -10.588, 13.808], [-7.121, -2.293, 10.472], [-3.56, -1.147, 10.472], [0.0, 0.0, 10.472], [-7.943, -5.733, 10.472], [-4.382, -4.586, 10.472], [-0.822, -3.44, 10.472], [-8.764, -9.173, 10.472], [-5.204, -8.026, 10.472], [-1.643, -6.88, 10.472], [-9.586, -12.613, 10.472], [-6.026, -11.466, 10.472], [-2.465, -10.32, 10.472], [-6.482, -4.204, 8.787], [-2.922, -3.058, 8.787], [-9.221, -1.911, 8.787], [-7.304, -7.644, 8.787], [-3.743, -6.498, 8.787], [-10.042, -5.351, 8.787], [-8.125, -11.084, 8.787], [-4.565, -9.938, 8.787], [-10.864, -8.791, 8.787], [-5.66, -0.764, 8.787], [-5.386, -13.377, 8.787], [-11.686, -12.231, 8.787], [-5.021, -2.676, 7.076], [-1.461, -1.529, 7.076], [-7.76, -0.382, 7.076], [-5.843, -6.115, 7.076], [-2.282, -4.969, 7.076], [-8.582, -3.822, 7.076], [-6.665, -9.555, 7.076], [-3.104, -8.409, 7.076], [-9.403, -7.262, 7.076], [-7.486, -12.995, 7.076], [-3.926, -11.849, 7.076], [-10.225, -10.702, 7.076]]}}], "notes_on_the_results": {"notes": ["in the first cell, the contact's top layer has distorted, by up to 0.37 Å, as in a charge density wave that fits this cell or by the sheet's pull, while the slab's bottom was held flat, so the barriers and the step in the vacuum level include any change that this makes in the contact"]}, "run_times": ["starting structure from the learned potential PET-MAD, 2 runs (98 to 108 atoms): 32 to 40 s each on 16 vCPUs (AMD EPYC).", "r²SCAN+rVV10 relaxation in our DFT code, 2 runs (98 to 108 atoms): 486 to 2,468 s each on 60 vCPUs (Intel Xeon).", "r²SCAN+rVV10 single point in our DFT code, 2 runs (98 to 108 atoms): 96 to 132 s each on 60 vCPUs (AMD EPYC).", "r²SCAN+rVV10 single points on the whole and its two parts in our DFT code (98 atoms): 118 s on 60 vCPUs (AMD EPYC).", "r²SCAN+rVV10 single points on the whole and its two parts in our DFT code (108 atoms): 204 s on 60 vCPUs (Intel Xeon)."]}